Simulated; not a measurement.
{"series": "On fluorinated monoclinic ZrO₂(-111), with 18.0 F per nm², one Zr atom takes one Br after another", "what_changes": "their number", "about": "These values are gathered from the members' own records, and the series may have further members that aren't given here. A pair of members is compared in the methods that have both. The methods disagree on it if two put it in opposite orders, each by more than any stated margin, and it's otherwise too close to tell if one is within that margin. Signs are counted likewise. A percentage is null where the mean size is within the margin. Agreement between methods doesn't show that they're right.", "quantities": [{"quantity": "the energy to take up the last ligand from its acid, in eV", "methods_and_checks": ["A model of a step in thermal atomic layer etching. Materials and reagents are varied systematically, so this pair needn't be a known or workable etch. Each value is the energy of its equation's right side less the left, so a large positive one is a very unfavourable step. What isn't in square brackets is a gas. Each gas is the one written molecule, though some would condense or form dimers, as those of Al and Ga do strongly. Plane-wave PAW DFT, with no zero-point terms. Learned potentials proposed the structures, r²SCAN+rVV10 converged them, and any other method is a single point on those. RPBE has no dispersion term, so can put a state that dispersion binds, as it does a large adsorbed molecule, far too high. This sort missed our check against the temperatures at which chlorosilanes and TiCl₄ begin to etch fluoride powders, which tests only an order. Over 17 cases, the energy of an atom's whole removal from one flat face in r²SCAN+rVV10 put 28 of 38 like pairs (74%) in the measured order, where the mark was 75% and chance gives 50%. Those cases rest on seven slabs, and no other ligand or sort of surface was tested. With two or more ligands on the atom, one search alone can miss a far lower form. "], "members": [{"member": "1", "note": "[surface] + HBr → [Zr with 1 Br] + HF. It starts from a rebuilt surface, 0.85 eV below the prepared one in r²SCAN+rVV10, in which the Zr atom has already come out onto the surface, 6.4 Å from its site, and has 6 F as neighbours. An O and an F have also traded sites 8 Å from that atom, which gives 0.2 eV of that gain. The whole face can rebuild to a lower form. Its own record lists a doubt.", "r²SCAN+rVV10": 0.21, "HSE06-D3(BJ)": 0.1, "rev-vdW-DF2": 0.26, "RPBE": 0.35, "ωB97M-V": 0.23}, {"member": "2", "note": "[Zr with 1 Br] + HBr → [Zr with 2 Br] + HF. It starts from a rebuilt surface, 0.85 eV below the prepared one in r²SCAN+rVV10, in which the Zr atom has already come out onto the surface, 6.4 Å from its site, and has 6 F as neighbours. An O and an F have also traded sites 8 Å from that atom, which gives 0.2 eV of that gain. The whole face can rebuild to a lower form. Its own record lists a doubt.", "r²SCAN+rVV10": 0.24, "HSE06-D3(BJ)": 0.11, "rev-vdW-DF2": 0.27, "RPBE": 0.39, "ωB97M-V": 0.26}, {"member": "3", "note": "[Zr with 2 Br] + HBr → [Zr with 3 Br] + HF. It starts from a rebuilt surface, 0.85 eV below the prepared one in r²SCAN+rVV10, in which the Zr atom has already come out onto the surface, 6.4 Å from its site, and has 6 F as neighbours. An O and an F have also traded sites 8 Å from that atom, which gives 0.2 eV of that gain. The whole face can rebuild to a lower form. Its own record lists a doubt.", "r²SCAN+rVV10": 0.24, "HSE06-D3(BJ)": 0.11, "rev-vdW-DF2": 0.26, "RPBE": 0.35, "ωB97M-V": 0.27}, {"member": "4", "note": "[Zr with 3 Br] + HBr → [Zr with 4 Br] + HF. It starts from a rebuilt surface, 0.85 eV below the prepared one in r²SCAN+rVV10, in which the Zr atom has already come out onto the surface, 6.4 Å from its site, and has 6 F as neighbours. An O and an F have also traded sites 8 Å from that atom, which gives 0.2 eV of that gain. The whole face can rebuild to a lower form. Its own record lists a doubt.", "r²SCAN+rVV10": 0.5, "HSE06-D3(BJ)": 0.3, "rev-vdW-DF2": 0.49, "RPBE": 0.66, "ωB97M-V": 0.48}], "agreement": {"margin": 0.03, "all methods but RPBE": {"on_each_member's_sign": {"agree": 4, "disagree": 0}, "on_each_pair's_order": {"agree": 3, "disagree": 0, "too_close_to_tell": 3}}, "all methods": {"on_each_member's_sign": {"agree": 4, "disagree": 0}, "on_each_pair's_order": {"agree": 3, "disagree": 0, "too_close_to_tell": 3}}, "HSE06-D3(BJ) against r²SCAN+rVV10": {"on_each_member's_sign": {"agree": 4, "disagree": 0}, "on_each_pair's_order": {"agree": 3, "disagree": 0, "too_close_to_tell": 3}, "mean_difference": -0.143, "mean_absolute_difference_as_percent_of_the_mean_size": 47.9, "mean_absolute_difference_in_changes_between_members_as_percent_of_their_mean_size": 31.0}, "rev-vdW-DF2 against r²SCAN+rVV10": {"on_each_member's_sign": {"agree": 4, "disagree": 0}, "on_each_pair's_order": {"agree": 3, "disagree": 0, "too_close_to_tell": 3}, "mean_difference": 0.0225, "mean_absolute_difference_as_percent_of_the_mean_size": 9.2, "mean_absolute_difference_in_changes_between_members_as_percent_of_their_mean_size": 21.8}, "ωB97M-V against r²SCAN+rVV10": {"on_each_member's_sign": {"agree": 4, "disagree": 0}, "on_each_pair's_order": {"agree": 3, "disagree": 0, "too_close_to_tell": 3}, "mean_difference": 0.0125, "mean_absolute_difference_as_percent_of_the_mean_size": 7.6, "mean_absolute_difference_in_changes_between_members_as_percent_of_their_mean_size": 17.2}, "RPBE against r²SCAN+rVV10": {"on_each_member's_sign": {"agree": 4, "disagree": 0}, "on_each_pair's_order": {"agree": 3, "disagree": 0, "too_close_to_tell": 3}, "mean_difference": 0.14, "mean_absolute_difference_as_percent_of_the_mean_size": 47.1, "mean_absolute_difference_in_changes_between_members_as_percent_of_their_mean_size": 18.4}}}, {"quantity": "the energy for the atom to leave with its ligands, in eV", "methods_and_checks": ["A model of a step in thermal atomic layer etching. Materials and reagents are varied systematically, so this pair needn't be a known or workable etch. Each value is the energy of its equation's right side less the left, so a large positive one is a very unfavourable step. What isn't in square brackets is a gas. Each gas is the one written molecule, though some would condense or form dimers, as those of Al and Ga do strongly. Plane-wave PAW DFT, with no zero-point terms. Learned potentials proposed the structures, r²SCAN+rVV10 converged them, and any other method is a single point on those. RPBE has no dispersion term, so can put a state that dispersion binds, as it does a large adsorbed molecule, far too high. This sort missed our check against the temperatures at which chlorosilanes and TiCl₄ begin to etch fluoride powders, which tests only an order. Over 17 cases, the energy of an atom's whole removal from one flat face in r²SCAN+rVV10 put 28 of 38 like pairs (74%) in the measured order, where the mark was 75% and chance gives 50%. Those cases rest on seven slabs, and no other ligand or sort of surface was tested. With two or more ligands on the atom, one search alone can miss a far lower form. "], "members": [{"member": "1", "note": "[Zr with 1 Br] → [vacancy] + ZrF₃Br. It starts from a rebuilt surface, 0.85 eV below the prepared one in r²SCAN+rVV10, in which the Zr atom has already come out onto the surface, 6.4 Å from its site, and has 6 F as neighbours. An O and an F have also traded sites 8 Å from that atom, which gives 0.2 eV of that gain. The whole face can rebuild to a lower form. Its own record lists a doubt.", "r²SCAN+rVV10": 2.62, "HSE06-D3(BJ)": 2.48, "rev-vdW-DF2": 2.06, "RPBE": 0.77, "ωB97M-V": 2.69}, {"member": "2", "note": "[Zr with 2 Br] → [vacancy] + ZrF₂Br₂. It starts from a rebuilt surface, 0.85 eV below the prepared one in r²SCAN+rVV10, in which the Zr atom has already come out onto the surface, 6.4 Å from its site, and has 6 F as neighbours. An O and an F have also traded sites 8 Å from that atom, which gives 0.2 eV of that gain. The whole face can rebuild to a lower form. Its own record lists a doubt.", "r²SCAN+rVV10": 2.56, "HSE06-D3(BJ)": 2.49, "rev-vdW-DF2": 2.01, "RPBE": 0.62, "ωB97M-V": 2.64}, {"member": "3", "note": "[Zr with 3 Br] → [vacancy] + ZrFBr₃. It starts from a rebuilt surface, 0.85 eV below the prepared one in r²SCAN+rVV10, in which the Zr atom has already come out onto the surface, 6.4 Å from its site, and has 6 F as neighbours. An O and an F have also traded sites 8 Å from that atom, which gives 0.2 eV of that gain. The whole face can rebuild to a lower form. Its own record lists a doubt.", "r²SCAN+rVV10": 2.49, "HSE06-D3(BJ)": 2.48, "rev-vdW-DF2": 1.96, "RPBE": 0.51, "ωB97M-V": 2.58}, {"member": "4", "note": "[Zr with 4 Br] → [vacancy] + ZrBr₄. It starts from a rebuilt surface, 0.85 eV below the prepared one in r²SCAN+rVV10, in which the Zr atom has already come out onto the surface, 6.4 Å from its site, and has 6 F as neighbours. An O and an F have also traded sites 8 Å from that atom, which gives 0.2 eV of that gain. The whole face can rebuild to a lower form. Its own record lists a doubt.", "r²SCAN+rVV10": 2.16, "HSE06-D3(BJ)": 2.25, "rev-vdW-DF2": 1.66, "RPBE": 0.08, "ωB97M-V": 2.3}], "agreement": {"margin": 0.03, "all methods but RPBE": {"on_each_member's_sign": {"agree": 4, "disagree": 0}, "on_each_pair's_order": {"agree": 3, "disagree": 0, "too_close_to_tell": 3}}, "all methods": {"on_each_member's_sign": {"agree": 4, "disagree": 0}, "on_each_pair's_order": {"agree": 3, "disagree": 0, "too_close_to_tell": 3}}, "HSE06-D3(BJ) against r²SCAN+rVV10": {"on_each_member's_sign": {"agree": 4, "disagree": 0}, "on_each_pair's_order": {"agree": 3, "disagree": 0, "too_close_to_tell": 3}, "mean_difference": -0.0325, "mean_absolute_difference_as_percent_of_the_mean_size": 3.2, "mean_absolute_difference_in_changes_between_members_as_percent_of_their_mean_size": 51.7}, "rev-vdW-DF2 against r²SCAN+rVV10": {"on_each_member's_sign": {"agree": 4, "disagree": 0}, "on_each_pair's_order": {"agree": 6, "disagree": 0}, "mean_difference": -0.535, "mean_absolute_difference_as_percent_of_the_mean_size": 21.8, "mean_absolute_difference_in_changes_between_members_as_percent_of_their_mean_size": 13.8}, "ωB97M-V against r²SCAN+rVV10": {"on_each_member's_sign": {"agree": 4, "disagree": 0}, "on_each_pair's_order": {"agree": 6, "disagree": 0}, "mean_difference": 0.095, "mean_absolute_difference_as_percent_of_the_mean_size": 3.9, "mean_absolute_difference_in_changes_between_members_as_percent_of_their_mean_size": 15.2}, "RPBE against r²SCAN+rVV10": {"on_each_member's_sign": {"agree": 4, "disagree": 0}, "on_each_pair's_order": {"agree": 6, "disagree": 0}, "mean_difference": -1.96, "mean_absolute_difference_as_percent_of_the_mean_size": 79.9, "mean_absolute_difference_in_changes_between_members_as_percent_of_their_mean_size": 50.3}}}, {"quantity": "the energy of the whole removal from this site, in eV", "methods_and_checks": ["A model of a step in thermal atomic layer etching. Materials and reagents are varied systematically, so this pair needn't be a known or workable etch. Each value is the energy of its equation's right side less the left, so a large positive one is a very unfavourable step. What isn't in square brackets is a gas. Each gas is the one written molecule, though some would condense or form dimers, as those of Al and Ga do strongly. Plane-wave PAW DFT, with no zero-point terms. Learned potentials proposed the structures, r²SCAN+rVV10 converged them, and any other method is a single point on those. RPBE has no dispersion term, so can put a state that dispersion binds, as it does a large adsorbed molecule, far too high. This sort missed our check against the temperatures at which chlorosilanes and TiCl₄ begin to etch fluoride powders, which tests only an order. Over 17 cases, the energy of an atom's whole removal from one flat face in r²SCAN+rVV10 put 28 of 38 like pairs (74%) in the measured order, where the mark was 75% and chance gives 50%. Those cases rest on seven slabs, and no other ligand or sort of surface was tested. With two or more ligands on the atom, one search alone can miss a far lower form. "], "members": [{"member": "1", "note": "[surface] + HBr → [vacancy] + ZrF₃Br + HF. It starts from a rebuilt surface, 0.85 eV below the prepared one in r²SCAN+rVV10, in which the Zr atom has already come out onto the surface, 6.4 Å from its site, and has 6 F as neighbours. An O and an F have also traded sites 8 Å from that atom, which gives 0.2 eV of that gain. The whole face can rebuild to a lower form. Its own record lists a doubt.", "r²SCAN+rVV10": 2.84, "HSE06-D3(BJ)": 2.59, "rev-vdW-DF2": 2.33, "RPBE": 1.12, "ωB97M-V": 2.92}, {"member": "2", "note": "[surface] + 2 HBr → [vacancy] + ZrF₂Br₂ + 2 HF. It starts from a rebuilt surface, 0.85 eV below the prepared one in r²SCAN+rVV10, in which the Zr atom has already come out onto the surface, 6.4 Å from its site, and has 6 F as neighbours. An O and an F have also traded sites 8 Å from that atom, which gives 0.2 eV of that gain. The whole face can rebuild to a lower form. Its own record lists a doubt.", "r²SCAN+rVV10": 3.01, "HSE06-D3(BJ)": 2.7, "rev-vdW-DF2": 2.55, "RPBE": 1.36, "ωB97M-V": 3.13}, {"member": "3", "note": "[surface] + 3 HBr → [vacancy] + ZrFBr₃ + 3 HF. It starts from a rebuilt surface, 0.85 eV below the prepared one in r²SCAN+rVV10, in which the Zr atom has already come out onto the surface, 6.4 Å from its site, and has 6 F as neighbours. An O and an F have also traded sites 8 Å from that atom, which gives 0.2 eV of that gain. The whole face can rebuild to a lower form. Its own record lists a doubt.", "r²SCAN+rVV10": 3.19, "HSE06-D3(BJ)": 2.8, "rev-vdW-DF2": 2.76, "RPBE": 1.59, "ωB97M-V": 3.35}, {"member": "4", "note": "[surface] + 4 HBr → [vacancy] + ZrBr₄ + 4 HF. It starts from a rebuilt surface, 0.85 eV below the prepared one in r²SCAN+rVV10, in which the Zr atom has already come out onto the surface, 6.4 Å from its site, and has 6 F as neighbours. An O and an F have also traded sites 8 Å from that atom, which gives 0.2 eV of that gain. The whole face can rebuild to a lower form. Its own record lists a doubt.", "r²SCAN+rVV10": 3.35, "HSE06-D3(BJ)": 2.87, "rev-vdW-DF2": 2.94, "RPBE": 1.82, "ωB97M-V": 3.55}], "agreement": {"margin": 0.03, "all methods but RPBE": {"on_each_member's_sign": {"agree": 4, "disagree": 0}, "on_each_pair's_order": {"agree": 6, "disagree": 0}}, "all methods": {"on_each_member's_sign": {"agree": 4, "disagree": 0}, "on_each_pair's_order": {"agree": 6, "disagree": 0}}, "HSE06-D3(BJ) against r²SCAN+rVV10": {"on_each_member's_sign": {"agree": 4, "disagree": 0}, "on_each_pair's_order": {"agree": 6, "disagree": 0}, "mean_difference": -0.357, "mean_absolute_difference_as_percent_of_the_mean_size": 11.5, "mean_absolute_difference_in_changes_between_members_as_percent_of_their_mean_size": 45.0}, "rev-vdW-DF2 against r²SCAN+rVV10": {"on_each_member's_sign": {"agree": 4, "disagree": 0}, "on_each_pair's_order": {"agree": 6, "disagree": 0}, "mean_difference": -0.453, "mean_absolute_difference_as_percent_of_the_mean_size": 14.6, "mean_absolute_difference_in_changes_between_members_as_percent_of_their_mean_size": 19.3}, "ωB97M-V against r²SCAN+rVV10": {"on_each_member's_sign": {"agree": 4, "disagree": 0}, "on_each_pair's_order": {"agree": 6, "disagree": 0}, "mean_difference": 0.14, "mean_absolute_difference_as_percent_of_the_mean_size": 4.5, "mean_absolute_difference_in_changes_between_members_as_percent_of_their_mean_size": 23.4}, "RPBE against r²SCAN+rVV10": {"on_each_member's_sign": {"agree": 4, "disagree": 0}, "on_each_pair's_order": {"agree": 6, "disagree": 0}, "mean_difference": -1.62, "mean_absolute_difference_as_percent_of_the_mean_size": 52.5, "mean_absolute_difference_in_changes_between_members_as_percent_of_their_mean_size": 36.3}}}, {"quantity": "the energy to take up the last ligand from another reagent, in eV", "methods_and_checks": ["A model of a step in thermal atomic layer etching. Materials and reagents are varied systematically, so this pair needn't be a known or workable etch. Each value is the energy of its equation's right side less the left, so a large positive one is a very unfavourable step. What isn't in square brackets is a gas. Each gas is the one written molecule, though some would condense or form dimers, as those of Al and Ga do strongly. Plane-wave PAW DFT, with no zero-point terms. Learned potentials proposed the structures, r²SCAN+rVV10 converged them, and any other method is a single point on those. RPBE has no dispersion term, so can put a state that dispersion binds, as it does a large adsorbed molecule, far too high. This sort missed our check against the temperatures at which chlorosilanes and TiCl₄ begin to etch fluoride powders, which tests only an order. Over 17 cases, the energy of an atom's whole removal from one flat face in r²SCAN+rVV10 put 28 of 38 like pairs (74%) in the measured order, where the mark was 75% and chance gives 50%. Those cases rest on seven slabs, and no other ligand or sort of surface was tested. With two or more ligands on the atom, one search alone can miss a far lower form. "], "members": [{"member": "1", "note": "[surface] + SiBr₄ → [Zr with 1 Br] + SiFBr₃. It starts from a rebuilt surface, 0.85 eV below the prepared one in r²SCAN+rVV10, in which the Zr atom has already come out onto the surface, 6.4 Å from its site, and has 6 F as neighbours. An O and an F have also traded sites 8 Å from that atom, which gives 0.2 eV of that gain. The whole face can rebuild to a lower form. Its own record lists a doubt.", "r²SCAN+rVV10": -0.34, "HSE06-D3(BJ)": -0.3, "rev-vdW-DF2": -0.22, "RPBE": -0.11, "ωB97M-V": -0.31}, {"member": "2", "note": "[Zr with 1 Br] + SiBr₄ → [Zr with 2 Br] + SiFBr₃. It starts from a rebuilt surface, 0.85 eV below the prepared one in r²SCAN+rVV10, in which the Zr atom has already come out onto the surface, 6.4 Å from its site, and has 6 F as neighbours. An O and an F have also traded sites 8 Å from that atom, which gives 0.2 eV of that gain. The whole face can rebuild to a lower form. Its own record lists a doubt.", "r²SCAN+rVV10": -0.31, "HSE06-D3(BJ)": -0.29, "rev-vdW-DF2": -0.21, "RPBE": -0.07, "ωB97M-V": -0.27}, {"member": "3", "note": "[Zr with 2 Br] + SiBr₄ → [Zr with 3 Br] + SiFBr₃. It starts from a rebuilt surface, 0.85 eV below the prepared one in r²SCAN+rVV10, in which the Zr atom has already come out onto the surface, 6.4 Å from its site, and has 6 F as neighbours. An O and an F have also traded sites 8 Å from that atom, which gives 0.2 eV of that gain. The whole face can rebuild to a lower form. Its own record lists a doubt.", "r²SCAN+rVV10": -0.3, "HSE06-D3(BJ)": -0.3, "rev-vdW-DF2": -0.22, "RPBE": -0.11, "ωB97M-V": -0.26}, {"member": "4", "note": "[Zr with 3 Br] + SiBr₄ → [Zr with 4 Br] + SiFBr₃. It starts from a rebuilt surface, 0.85 eV below the prepared one in r²SCAN+rVV10, in which the Zr atom has already come out onto the surface, 6.4 Å from its site, and has 6 F as neighbours. An O and an F have also traded sites 8 Å from that atom, which gives 0.2 eV of that gain. The whole face can rebuild to a lower form. Its own record lists a doubt.", "r²SCAN+rVV10": -0.05, "HSE06-D3(BJ)": -0.11, "rev-vdW-DF2": 0.01, "RPBE": 0.2, "ωB97M-V": -0.05}], "agreement": {"margin": 0.03, "all methods but RPBE": {"on_each_member's_sign": {"agree": 3, "disagree": 0, "too_close_to_tell": 1}, "on_each_pair's_order": {"agree": 3, "disagree": 0, "too_close_to_tell": 3}}, "all methods": {"on_each_member's_sign": {"agree": 3, "disagree": 1}, "on_each_pair's_order": {"agree": 3, "disagree": 0, "too_close_to_tell": 3}}, "HSE06-D3(BJ) against r²SCAN+rVV10": {"on_each_member's_sign": {"agree": 4, "disagree": 0}, "on_each_pair's_order": {"agree": 3, "disagree": 0, "too_close_to_tell": 3}, "mean_difference": 0.0, "mean_absolute_difference_as_percent_of_the_mean_size": 12.0, "mean_absolute_difference_in_changes_between_members_as_percent_of_their_mean_size": 36.4}, "rev-vdW-DF2 against r²SCAN+rVV10": {"on_each_member's_sign": {"agree": 3, "disagree": 0, "too_close_to_tell": 1}, "on_each_pair's_order": {"agree": 3, "disagree": 0, "too_close_to_tell": 3}, "mean_difference": 0.09, "mean_absolute_difference_as_percent_of_the_mean_size": 36.0, "mean_absolute_difference_in_changes_between_members_as_percent_of_their_mean_size": 22.7}, "ωB97M-V against r²SCAN+rVV10": {"on_each_member's_sign": {"agree": 4, "disagree": 0}, "on_each_pair's_order": {"agree": 4, "disagree": 0, "too_close_to_tell": 2}, "mean_difference": 0.0275, "mean_absolute_difference_as_percent_of_the_mean_size": 11.0, "mean_absolute_difference_in_changes_between_members_as_percent_of_their_mean_size": 14.8}, "RPBE against r²SCAN+rVV10": {"on_each_member's_sign": {"agree": 3, "disagree": 1}, "on_each_pair's_order": {"agree": 3, "disagree": 0, "too_close_to_tell": 3}, "mean_difference": 0.228, "mean_absolute_difference_as_percent_of_the_mean_size": 91.0, "mean_absolute_difference_in_changes_between_members_as_percent_of_their_mean_size": 21.6}}}, {"quantity": "the energy of the whole removal from this site by that reagent, in eV", "methods_and_checks": ["A model of a step in thermal atomic layer etching. Materials and reagents are varied systematically, so this pair needn't be a known or workable etch. Each value is the energy of its equation's right side less the left, so a large positive one is a very unfavourable step. What isn't in square brackets is a gas. Each gas is the one written molecule, though some would condense or form dimers, as those of Al and Ga do strongly. Plane-wave PAW DFT, with no zero-point terms. Learned potentials proposed the structures, r²SCAN+rVV10 converged them, and any other method is a single point on those. RPBE has no dispersion term, so can put a state that dispersion binds, as it does a large adsorbed molecule, far too high. This sort missed our check against the temperatures at which chlorosilanes and TiCl₄ begin to etch fluoride powders, which tests only an order. Over 17 cases, the energy of an atom's whole removal from one flat face in r²SCAN+rVV10 put 28 of 38 like pairs (74%) in the measured order, where the mark was 75% and chance gives 50%. Those cases rest on seven slabs, and no other ligand or sort of surface was tested. With two or more ligands on the atom, one search alone can miss a far lower form. "], "members": [{"member": "1", "note": "[surface] + SiBr₄ → [vacancy] + ZrF₃Br + SiFBr₃. It starts from a rebuilt surface, 0.85 eV below the prepared one in r²SCAN+rVV10, in which the Zr atom has already come out onto the surface, 6.4 Å from its site, and has 6 F as neighbours. An O and an F have also traded sites 8 Å from that atom, which gives 0.2 eV of that gain. The whole face can rebuild to a lower form. Its own record lists a doubt.", "r²SCAN+rVV10": 2.29, "HSE06-D3(BJ)": 2.18, "rev-vdW-DF2": 1.85, "RPBE": 0.66, "ωB97M-V": 2.38}, {"member": "2", "note": "[surface] + 2 SiBr₄ → [vacancy] + ZrF₂Br₂ + 2 SiFBr₃. It starts from a rebuilt surface, 0.85 eV below the prepared one in r²SCAN+rVV10, in which the Zr atom has already come out onto the surface, 6.4 Å from its site, and has 6 F as neighbours. An O and an F have also traded sites 8 Å from that atom, which gives 0.2 eV of that gain. The whole face can rebuild to a lower form. Its own record lists a doubt.", "r²SCAN+rVV10": 1.92, "HSE06-D3(BJ)": 1.89, "rev-vdW-DF2": 1.59, "RPBE": 0.44, "ωB97M-V": 2.06}, {"member": "3", "note": "[surface] + 3 SiBr₄ → [vacancy] + ZrFBr₃ + 3 SiFBr₃. It starts from a rebuilt surface, 0.85 eV below the prepared one in r²SCAN+rVV10, in which the Zr atom has already come out onto the surface, 6.4 Å from its site, and has 6 F as neighbours. An O and an F have also traded sites 8 Å from that atom, which gives 0.2 eV of that gain. The whole face can rebuild to a lower form. Its own record lists a doubt.", "r²SCAN+rVV10": 1.54, "HSE06-D3(BJ)": 1.59, "rev-vdW-DF2": 1.31, "RPBE": 0.22, "ωB97M-V": 1.74}, {"member": "4", "note": "[surface] + 4 SiBr₄ → [vacancy] + ZrBr₄ + 4 SiFBr₃. It starts from a rebuilt surface, 0.85 eV below the prepared one in r²SCAN+rVV10, in which the Zr atom has already come out onto the surface, 6.4 Å from its site, and has 6 F as neighbours. An O and an F have also traded sites 8 Å from that atom, which gives 0.2 eV of that gain. The whole face can rebuild to a lower form. Its own record lists a doubt.", "r²SCAN+rVV10": 1.16, "HSE06-D3(BJ)": 1.25, "rev-vdW-DF2": 1.02, "RPBE": -0.01, "ωB97M-V": 1.41}], "agreement": {"margin": 0.03, "all methods but RPBE": {"on_each_member's_sign": {"agree": 4, "disagree": 0}, "on_each_pair's_order": {"agree": 6, "disagree": 0}}, "all methods": {"on_each_member's_sign": {"agree": 3, "disagree": 0, "too_close_to_tell": 1}, "on_each_pair's_order": {"agree": 6, "disagree": 0}}, "HSE06-D3(BJ) against r²SCAN+rVV10": {"on_each_member's_sign": {"agree": 4, "disagree": 0}, "on_each_pair's_order": {"agree": 6, "disagree": 0}, "mean_difference": 0.0, "mean_absolute_difference_as_percent_of_the_mean_size": 4.1, "mean_absolute_difference_in_changes_between_members_as_percent_of_their_mean_size": 18.0}, "rev-vdW-DF2 against r²SCAN+rVV10": {"on_each_member's_sign": {"agree": 4, "disagree": 0}, "on_each_pair's_order": {"agree": 6, "disagree": 0}, "mean_difference": -0.285, "mean_absolute_difference_as_percent_of_the_mean_size": 16.5, "mean_absolute_difference_in_changes_between_members_as_percent_of_their_mean_size": 26.5}, "ωB97M-V against r²SCAN+rVV10": {"on_each_member's_sign": {"agree": 4, "disagree": 0}, "on_each_pair's_order": {"agree": 6, "disagree": 0}, "mean_difference": 0.17, "mean_absolute_difference_as_percent_of_the_mean_size": 9.8, "mean_absolute_difference_in_changes_between_members_as_percent_of_their_mean_size": 14.3}, "RPBE against r²SCAN+rVV10": {"on_each_member's_sign": {"agree": 3, "disagree": 0, "too_close_to_tell": 1}, "on_each_pair's_order": {"agree": 6, "disagree": 0}, "mean_difference": -1.4, "mean_absolute_difference_as_percent_of_the_mean_size": 81.0, "mean_absolute_difference_in_changes_between_members_as_percent_of_their_mean_size": 40.8}}}]}